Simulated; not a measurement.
{"formula": "MgGaF5", "space_group": "C222_1", "property": "point defect", "of": {"defect": "Mg vacancy"}, "method": {"name": "r²SCAN supercell at one k-point, searched from several starting structures in PBEsol, corrected for its size, and set against HSE06's band edges", "program": "VASP 6.6.1, with our DFT code for the band edges and the permittivity, and pydefect 0.10.1 for the correction"}, "notes": ["Charges from +4 to −2 were calculated, in a supercell of 84 atoms whose images lie 10.0 Å apart. There, at one mean-value k-point, away from Γ, VASP relaxed 53 defect structures with PBEsol, and then, with r²SCAN, the best at each charge that the defect held. A relaxation stops, often at its first step in the second functional, once it is predicted to gain under 4 meV more in the first or 8 meV in the second, and that gain is counted. One that runs out of steps may have up to 50 meV left. The size correction (after Kumagai and Oba) uses a static permittivity of 5.5 to 6.5 by axis.", "The remaining notes are on the crystal's structure and ground state.", "The gap of a halide in r²SCAN is typically 25 to 35% too narrow, by our tests."], "caution": "Some of these results are doubtful; see the notes after them.", "values": {"host_band_gap_eV": 8.34, "stable_charges": null, "transition_levels": [{"charges": "+1/0", "above_valence_band_eV": null, "below_conduction_band_eV": null}, {"charges": "0/-1", "above_valence_band_eV": null, "below_conduction_band_eV": null}, {"charges": "-1/-2", "above_valence_band_eV": null, "below_conduction_band_eV": null}], "formation_energy_with_fermi_level_at_valence_band_top_eV": {"+1": null, "0": 4.38, "-1": null, "-2": 9.51}, "formation_energy_with_fermi_level_in_mid_gap_eV": 1.18, "growth_for_these_energies": {"favours_the_defect": "most", "chemical_potentials_from_elements_at_0_K_eV": {"Mg": -9.33}, "in_equilibrium_with": ["the phases into which the crystal would decompose, in its place", "F₂ gas at 1000 K and 1 bar", "solid MgF₂ from the Materials Project"]}, "opposite_growth": {"chemical_potentials_from_elements_at_0_K_eV": {"Mg": -3.77}, "in_equilibrium_with": ["the phases into which the crystal would decompose, in its place", "elemental Ga", "solid GaF₃ from the Materials Project", "solid MgF₂ from the Materials Project"], "adds_to_formation_energy_eV": 5.56}, "unpaired_electrons": {"+1": 1, "0": 0, "-1": 1, "-2": 0}}, "structure": {"cell": {"a": 4.744, "b": 14.141, "c": 4.575}, "sites": [["Mg", "4b", 0, 0.1887, 0.25], ["Ga", "4b", 0, 0.4083, 0.25], ["F", "4a", 0.6626, 0, 0], ["F", "8c", 0.1716, 0.3026, 0.0338], ["F", "8c", 0.1953, 0.1018, 0.9973]], "relaxed_in": "r²SCAN", "starting_structure": "a calculated one, made by putting other elements into a structure from the Materials Project or the Crystallography Open Database and relaxing it with the learned potential PET-OMat"}, "ground_state": {"method": "r²SCAN", "program": "our DFT code", "energy_above_hull_meV_per_atom": 17, "magnetic_order": "none"}, "notes_on_the_results": {"notes": ["Aligned by the mean electrostatic potential, HSE06's valence-band top lies 1.14 eV below r²SCAN's, and its conduction-band bottom 0.41 eV above r²SCAN's, whose gap is 6.79 eV with the supercell's settings. Unless it is said below, a deep level stays put while those edges move, so its depth changes by that edge's shift.", "At a charge of −2, its 6 nearest F (at first 1.93 to 2.06 Å away) move about 0.15 Å outwards. At a charge of −1, with one unpaired electron and 69% of the atoms' spin on two F, its 6 nearest F (at first 1.93 to 2.06 Å away) move about 0.1 Å outwards. At a charge of 0, one F atom nearby moves 2.3 Å, into the empty site, and then has 2 F at 1.58 to 1.80 Å. At a charge of +1, with one unpaired electron and 66% of the atoms' spin on five F, one F atom nearby moves 2.4 Å, into the empty site, and then has 2 F at 1.58 to 1.79 Å.", "These energies put the crystal 17 meV per atom above its competing phases of other formulas, which is within the functional's error, so it is taken as level with them, which narrows the chemical potentials' range or fixes them.", "The following capture's numbers are only for information, and aren't settled, since the energy of one of its two charges isn't. At a charge of −1 the defect can capture an electron from the conduction-band bottom, which frees 5.46 eV. The atoms then move, by 1.3 amu^½ Å in mass-weighted distance, and give 0.98 eV to phonons, so the emission peaks at 4.49 eV. Of that relaxation, 0.56 eV is the correction for the cell's size, mostly for the ions' polarisation beyond it. The motion and its forces are only those within the cell. By the forces that set off that motion, the phonons' mean energy is 62 meV, and so the Huang–Rhys factor is 16. That makes the band 0.58 eV wide at half its height in the cold, and 0.63 eV at 300 K. The two states' parabolas cross 5.2 eV up, which is the classical barrier to capture without light. Any error in HSE06's gap passes into these energies. Stiff modes rule the phonons' mean energy, so the Huang–Rhys factor is a lower bound. The electron is taken from its band's edge, though by this method it first traps itself in this crystal, by 0.63 eV, which would lower the zero-phonon line by as much. In our tests in GaN, this method's emission peaks were 0.15 to 0.9 eV too low.", "At a charge of 0 at least one starting structure didn't settle, or rearranged the whole cell, and is left out. At a charge of 0 or above, the vacancy's holes can bond the anions around it in many ways. So further starting structures brought those anions together, or moved one towards the empty site. The most promising new structures, if any, were also relaxed in r²SCAN, and count where it finds them clearly lower. A still lower one isn't ruled out.", "This method gives each carrier all of its band edge's move from r²SCAN to HSE06, or none of it, though a carrier may really take a part. Carriers that several atoms near the defect share are given none, which may leave the calculated state too low at a charge of +3, +2, +1 and −1. So the energy at a charge of +3, +2, +1 or −1 turns on that, and isn't settled. That leaves the list of stable charges and the levels (+1/0), (0/−1) and (−1/−2) unsettled.", "These numbers aren't settled, and are only for information. The charges that came out stable are +1, 0, −1 and −2. With the Fermi level at the valence-band top, the formation energy came out at 3.25 eV at a charge of +3, 3.65 eV at +2, 3.22 eV at +1 and 6.64 eV at −1. Counted from the valence-band top, the runs put the level (+1/0) at 1.16 eV, the level (0/−1) at 2.26 eV and the level (−1/−2) at 2.88 eV.", "F₂ is taken as no richer than at 1000 K and 1 bar, and all else is at 0 K. With the Fermi level less than 3.58 eV below the conduction-band bottom its energy is below zero, so it would form until it had pushed the Fermi level back.", "The size correction reaches 1.6 eV, so the energy at a charge of −2 is less sure. By this method, the last hole at a charge of +1 is bound hardly more deeply, if at all, than one that traps itself in the perfect crystal, which gains 1.87 eV with its self-interaction avoided. So it may belong or pass to the host, and that charge may not be stable. Only the nearest neighbours are listed, so longer bonds may be left out. HSE06 often makes so wide a gap too narrow, by a few tenths of an eV or, in the widest, by over 2 eV, so levels may lie further from one edge or both than is given, and one just inside the true gap may be missed. The edges' error also passes into the formation energies of charged states, and of those with a shallow or localised carrier."], "on_the_method": {"known_error": "This sort of defect wasn't checked systematically, but donors' levels deeper than 0.1 eV were 0.4 eV from measured ones on average, and anion vacancies' 0.6 eV; formation energies were 0.5 eV off for Schottky and Frenkel pairs, nearly all in halides, and a like calculation of neutral oxygen vacancies was 0.8 eV off."}}, "run_times": {"this_property": ["Our DFT code, r²SCAN single point (14 atoms, 75 k-points): 11 s on 4 vCPUs (Intel Xeon).", "Our DFT code, HSE06 single point (14 atoms, 36 k-points): 16 s on 16 vCPUs (AMD EPYC).", "Our DFT code, r²SCAN single point with band energies (14 atoms, 144 k-points, bands at 4 k-points): 12 s on 4 vCPUs (AMD EPYC).", "Our DFT code, r²SCAN DFPT Γ-point phonons, permittivity and Born charges with their ground state (14 atoms, 75 k-points, further k-points of its own for the field's response): 27 s on 16 vCPUs (AMD EPYC).", "pydefect, finite-size charge corrections, 47 runs: 2 to 3 s each on 4 vCPUs, summing to 1.9 min.", "Its runs, timed or not, include those on the perfect crystal, and any on an element, but not those behind its hull of competing phases."]}}